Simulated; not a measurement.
{"formula": "K6Mg2O5", "space_group": "C2/m", "property": "band gap", "method": {"name": "HSE06, without phonons or spin–orbit coupling, but for the values that name the coupling", "program": "dft", "known_error": "In our tests on 150 semiconductors to which it gave 1 to 4 eV, HSE06 missed the measured gap by 0.3 eV on average, and was up to about 1 eV too narrow in ionic ones."}, "values": {"band_gap_eV": 3.1, "gap_type": "direct", "valence_top_at": "Γ", "conduction_bottom_at": "Γ", "least_direct_gap_eV": 3.1, "band_gap_with_spin_orbit_eV": 3.1}, "structure": {"cell": {"a": 6.594, "b": 12.006, "c": 6.651, "beta": 94.36}, "sites": [["K", "4g", 0, 0.2343, 0], ["K", "4h", 0, 0.2284, 0.5], ["K", "4i", 0.3391, 0, 0.3256], ["Mg", "4i", 0.2092, 0, 0.8179], ["O", "2a", 0, 0, 0], ["O", "8j", 0.187, 0.3656, 0.2789]], "relaxed_in": "r²SCAN", "starting_structure": "a calculated one from the Open Quantum Materials Database"}, "ground_state": {"method": "r²SCAN", "program": "dft", "energy_above_hull_meV_per_atom": 86, "band_gap_eV": 2.24, "magnetic_order": "none"}, "notes_on_the_results": {"notes": ["Spin–orbit coupling doesn't change the gap in r²SCAN on this structure, and so is taken not to change HSE06's.", "The remaining notes are on the crystal's structure and ground state.", "The crystal's relaxation began in space group Cm with 13 atoms in the primitive cell, and ended within 0.03 Å of the higher symmetry of space group C2/m."]}, "run_times": {"this_property": ["HSE06 single point with band energies (13 atoms, 36 k-points, bands at 3 k-points): 33 s on 16 vCPUs (Intel Xeon).", "r²SCAN+SOC single point with band energies (13 atoms, 36 k-points, with a search for the band edges over many further k-points): 22 s on 16 vCPUs (Intel Xeon).", "Together these used 15 vCPU-minutes.", "Of these, the runs added for a study of the band edges with spin–orbit coupling (methods run: r²SCAN+SOC) used 5.9 vCPU-minutes.", "A calculation may also rest on runs that weren't added for it."]}}